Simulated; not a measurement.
{"formula": "ZnAl2O4", "space_group": "Fd-3m", "property": "barrier to an ion's migration", "of": {"ion": "Zn", "charge": 2, "mechanism": "interstitial", "path": "the easiest"}, "method": {"name": "HSE06 in a supercell, on paths from nudged elastic bands in the learned potential PET-MAD", "program": "The DFT code, with UPET 0.3.1 and ASE 3.30 for the paths", "known_error": "In our tests on 21 barriers of charged defects in insulators, nearly all of them vacancies, HSE06 missed the measured one by 0.16 eV on average and was too low in 17, where r²SCAN missed by 0.13 eV."}, "notes": ["The barrier is the least energy, above the lowest form of one isolated interstitial, at which the hops that were found join into an endless path. The energy to make the interstitial, its binding to other defects, and zero-point motion are left out.", "The supercell has 56 atoms and repeats every 8.1 Å, with the crystal's lattice held. The interstitial is made by adding Zn²⁺, against a uniform background charge, so no polaron goes with it. The lattice is r²SCAN's, and HSE06's own could give another barrier. The potential has no notion of charge, so its own energies may be those of another charge.", "The potential's own values, the hops' lengths and the size corrections come from structures that the learned potential PET-MAD relaxed and DFT didn't. The potential was trained on r²SCAN, and has no notion of charge.", "Each energy has its own size correction, for the strain between the defect and its periodic copies, which the potential finds in a cell of 224 atoms.", "HSE06 samples the supercell's whole zone with one special k-point.", "Fixed settings of the search for hops, unless a run says otherwise: BFGS relaxes the defect's forms to 0.015 eV/Å or for 150 steps, whichever comes first. A band starts with 5 to 9 images between its ends, and has springs of 1 eV/Å² and the improved tangent. FIRE moves it to 0.3 eV/Å or for 25 steps, and then, with its top image climbing and looser limits for the others, to 0.04 eV/Å or for 80 steps. A band that passes a resting place is split there. A top image that hasn't settled is then moved on its own, by BFGS. A hop is given up if its ends relax to other places, if over 0.12 eV/Å is left on its top image, or if an atom jumps over 2.2 Å between images. In a larger cell BFGS relaxes each form and saddle to 0.01 eV/Å or for 110 steps, with a saddle kept from moving along its band. Any band still running 120 minutes into the search is stopped, and so is any relaxation at 180 minutes.", "Fixed settings of DFT's correction of a hop: it takes up to 10 quasi-Newton steps, which start from the potential's force constants and move no atom over 0.2 Å. They end once the next is predicted to change the energy by under 0.02 eV, or 0.06 after the last that is allowed, and that change is added. A saddle whose first forces reach 0.15 eV/Å (rms) is also tested by a step off it, if any step is left. HSE06 takes its own such steps after the semilocal functional's, from that one's geometry and force constants wherever it has settled the cell.", "The remaining notes are on the crystal's structure and ground state.", "The gap in r²SCAN is typically 20 to 30% too narrow, by our tests."], "caution": "Some of these results are doubtful; see the notes after them.", "values": {"barrier_eV": 0.32, "path_crosses_the_crystal": "in all three directions", "hops_calculated_in_DFT": [{"between": "two like forms of the interstitial", "atoms_move_by_Å": [1.32, 1.32, 0.89], "saddle_above_the_lowest_form_eV": 0.32}], "neighbours_of_the_ion_that_moves_farthest": {"at_the_limiting_saddle": "3 O at 1.80 to 1.94 Å and 2 Zn at 2.39 to 2.68 Å", "nearest_other_atom_there": "O at 2.55 Å", "nearest_O_there_had_they_not_moved": "1.70 to 1.96 Å", "nearest_O_when_it_is_on_its_lattice_site": "4 at 1.95 Å"}, "size_correction_in_the_barrier_eV": -0.01, "by_the_learned_potential_alone": {"barrier_eV": 0.42, "energies_along_the_limiting_hop_without_size_correction_eV": [0.0, 0.11, 0.33, 0.42, 0.34, 0.14, 0.01], "limiting_hop_bows_by_Å": 0.0}}, "structure": {"origin_choice": 2, "cell": {"a": 8.079}, "sites": [["Zn", "8a", 0.125, 0.125, 0.125], ["Al", "16d", 0.5, 0.5, 0.5], ["O", "32e", 0.2641, 0.2641, 0.2641]], "relaxed_in": "r²SCAN", "starting_structure": "a measured one from the Crystallography Open Database"}, "ground_state": {"method": "r²SCAN", "program": "dft", "energy_above_hull_meV_per_atom": 0, "magnetic_order": "none"}, "notes_on_the_results": {"notes": ["As the potential relaxes it, without DFT, the interstitial is a pair of Zn atoms 2.32 Å apart, in place of one on a site of Zn.", "For comparison, r²SCAN by the DFT code puts the limiting saddle 0.31 eV above the same form of the interstitial, with the same correction for the cell's size, where HSE06 has 0.32.", "On the interstitial as r²SCAN had relaxed it, HSE06 found forces of 0.06 eV/Å (rms), so small that the gain from relaxing was only estimated. On the saddle as r²SCAN had relaxed it, HSE06 found forces of 0.09 eV/Å (rms), and took 1 step, which moved atoms by up to 0.15 Å.", "In the supercell the potential has 0.42 eV for the saddle that limits its own easiest path, and on the same structures, with no atom moved, a second potential, PET-OMat, has 0.47 eV.", "The search follows a limited number of forms and hops, and can miss a lower path. Of 4 candidate hops, 2 were followed to a saddle."]}, "run_times": {"this_property": ["HSE06 single point, 4 runs: from 5 s (14 atoms, 3×3×3 k-mesh) to 20 s (57 atoms, 1 k-point, charged cell) on 16 vCPUs (AMD EPYC), summing to 62 s.", "r²SCAN single point, 8 runs: from 5 s to 7 s (both of those: 57 atoms, 1 k-point, charged cell) on 4 vCPUs (AMD EPYC), summing to 48 s.", "The learned potential PET-MAD, relaxations and nudged elastic bands for an interstitial's hops (57 atoms, at least 2 paths, minima and saddles relaxed again with 225 atoms): 96 s on 16 vCPUs (AMD EPYC).", "The learned potential PET-MAD, finite-difference Hessian to precondition DFT's steps, 2 runs (57 atoms): 31 to 32 s each on 4 vCPUs (Intel Xeon).", "Together these used 50 vCPU-minutes."]}}